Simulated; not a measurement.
{"formula": "MnB2O4", "space_group": "P2_1/c", "property": "electric field gradients and quadrupole couplings", "method": {"name": "r²SCAN+U (U = 1.7 eV on Mn)", "program": "dft", "known_error": "In our tests on 74 crystals, none a known magnet or with a U, 83 quadrupole couplings lay typically 10% from the measured ones, but small ones can be far off, and in four salts with nearly degenerate d orbitals Fe's Mössbauer splittings were mostly 1.6 to 3 times too large."}, "notes": ["The gradients are for atoms at rest. Vzz is the tensor's principal value of largest size. A coupling is the size of eQVzz/h, for the isotope's tabulated quadrupole moment Q (Stone, IAEA, INDC(NDS)-0833, 2021). A site's number counts its element's sites in the structure's order.", "The gradients are those of the magnetic state, whose order, uneven filling of the orbitals or slight distortion can give a site a gradient or an asymmetry that the structure's symmetry forbids. Where it makes a site's atoms differ, the largest is given. An NQR line leaves out the hyperfine field of that order, which would split it.", "The remaining notes are on the crystal's structure and ground state.", "In our tests on oxides of divalent Mn or Ni, the gap in r²SCAN with a U was mostly too narrow, by up to 1.8 eV.", "r²SCAN+U can choose the wrong magnetic order, or give one to a crystal that really has none."], "caution": "Some of these results are doubtful; see the notes after them.", "values": {"sites": {"Mn1": {"Vzz_1e21_V_per_m2": 5.75, "asymmetry": 0.97, "isotope": "55Mn", "quadrupole_coupling_size_MHz": 45.9, "highest_NQR_line_MHz": 12.2}, "Mn2": {"Vzz_1e21_V_per_m2": 3.11, "asymmetry": 0.92, "isotope": "55Mn", "quadrupole_coupling_size_MHz": 24.8, "highest_NQR_line_MHz": 6.66}, "B1": {"Vzz_1e21_V_per_m2": 0.22, "asymmetry": 0.94, "Vzz_axis": "at 85° to its shortest bond (to O)", "isotope": "11B", "quadrupole_coupling_size_MHz": 0.216, "highest_NQR_line_MHz": 0.123}, "B2": {"Vzz_1e21_V_per_m2": -0.27, "asymmetry": 0.39, "Vzz_axis": "at 27° to its shortest bond (to O)", "isotope": "11B", "quadrupole_coupling_size_MHz": 0.264, "highest_NQR_line_MHz": 0.135}, "B3": {"Vzz_1e21_V_per_m2": 0.143, "asymmetry": 0.6, "Vzz_axis": "at 39° to its shortest bond (to O)", "isotope": "11B", "quadrupole_coupling_size_MHz": 0.14, "highest_NQR_line_MHz": 0.074}, "B4": {"Vzz_1e21_V_per_m2": 0.193, "asymmetry": 0.58, "Vzz_axis": "at 67° to its shortest bond (to O)", "isotope": "11B", "quadrupole_coupling_size_MHz": 0.19, "highest_NQR_line_MHz": 0.1}, "O1": {"Vzz_1e21_V_per_m2": 8.8, "asymmetry": 0.33, "isotope": "17O", "quadrupole_coupling_size_MHz": 5.44, "highest_NQR_line_MHz": 1.6}, "O2": {"Vzz_1e21_V_per_m2": -9.05, "asymmetry": 0.96, "isotope": "17O", "quadrupole_coupling_size_MHz": 5.6, "highest_NQR_line_MHz": 1.49}, "O3": {"Vzz_1e21_V_per_m2": 9.13, "asymmetry": 0.68, "isotope": "17O", "quadrupole_coupling_size_MHz": 5.65, "highest_NQR_line_MHz": 1.58}, "O4": {"Vzz_1e21_V_per_m2": 7.69, "asymmetry": 0.93, "isotope": "17O", "quadrupole_coupling_size_MHz": 4.76, "highest_NQR_line_MHz": 1.27}, "O5": {"Vzz_1e21_V_per_m2": 8.84, "asymmetry": 0.89, "isotope": "17O", "quadrupole_coupling_size_MHz": 5.47, "highest_NQR_line_MHz": 1.47}, "O6": {"Vzz_1e21_V_per_m2": 8.95, "asymmetry": 0.69, "isotope": "17O", "quadrupole_coupling_size_MHz": 5.54, "highest_NQR_line_MHz": 1.54}, "O7": {"Vzz_1e21_V_per_m2": 9.1, "asymmetry": 0.86, "isotope": "17O", "quadrupole_coupling_size_MHz": 5.63, "highest_NQR_line_MHz": 1.52}, "O8": {"Vzz_1e21_V_per_m2": 9.57, "asymmetry": 0.63, "isotope": "17O", "quadrupole_coupling_size_MHz": 5.92, "highest_NQR_line_MHz": 1.67}}}, "structure": {"cell": {"a": 7.121, "b": 7.468, "c": 8.79, "beta": 94.13}, "sites": [["Mn", "4e", 0.0003, 0.2141, 0.3754], ["Mn", "4e", 0.4705, 0.7425, 0.6426], ["B", "4e", 0.1824, 0.0679, 0.1378], ["B", "4e", 0.2055, 0.5637, 0.3684], ["B", "4e", 0.302, 0.1005, 0.6199], ["B", "4e", 0.3119, 0.5977, 0.8838], ["O", "4e", 0.0097, 0.5044, 0.3289], ["O", "4e", 0.1685, 0.2481, 0.5813], ["O", "4e", 0.2217, 0.7481, 0.3067], ["O", "4e", 0.2315, 0.559, 0.0316], ["O", "4e", 0.2603, 0.5587, 0.5309], ["O", "4e", 0.297, 0.0618, 0.2858], ["O", "4e", 0.3226, 0.0575, 0.7835], ["O", "4e", 0.4891, 0.1568, 0.5791]], "relaxed_in": "r²SCAN+U (U = 1.7 eV on Mn)", "starting_structure": "a calculated one from the Materials Project"}, "ground_state": {"method": "r²SCAN+U", "program": "dft", "energy_above_hull_meV_per_atom": 20, "magnetic_order": "antiferromagnetic"}, "notes_on_the_results": {"notes": ["By Löwdin's projections, B1's p orbital along the axis of Vzz holds 0.58 electrons, and the two across it 0.61 each on average; B2's p orbital along the axis of Vzz holds 0.61 electrons, and the two across it 0.59 each on average; B4's p orbital along the axis of Vzz holds 0.60 electrons, and the two across it 0.61 each on average. These counts move charge from anions to cations, so they compare only between sites with like neighbours, and to about 0.03 electron. In our tests an imbalance of under 0.2 electron followed the gradient poorly.", "Where the asymmetry is near 1, Vzz's sign and axis say little."]}, "run_times": {"this_property": ["r²SCAN+U single point with electric field gradients (56 atoms, 90 k-points, spin-polarised): 66 s on 16 vCPUs (AMD EPYC).", "r²SCAN+U single point (56 atoms, 90 k-points, spin-polarised): 2.9 min on 16 vCPUs (AMD EPYC).", "Together these used 63 vCPU-minutes."]}}